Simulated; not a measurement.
{"formula": "CaAu3InAl", "space_group": "C2/c", "property": "relaxed structure and formation energy", "method": {"name": "r²SCAN", "program": "our DFT code", "known_error": "On alloys and other crystals with few anions or none in our tests, it missed measured formation enthalpies by 0.05 eV per atom and volumes by 1.5% on average. Its competing phases and elements may have used any of our builds. Put on one zero, their energies agreed within 0.13 meV per atom in nine of ten, but about one magnetic run in fifty ended in another state."}, "notes": ["A learned potential took the relaxation's first steps, and DFT finished it. No distortion of lower symmetry was looked for, except any that an order of spins or orbitals brings, so the crystal may be unstable against one.", "The values with spin–orbit coupling rest on a further run, with no atom moved. All the others leave it out. In our tests on six compounds, our DFT code and VASP differed by 0.01 eV per atom on average in the coupling's effect on the formation energy.", "The hull is built from a list of measured and predicted phases of these elements, in the same method. Most of those were relaxed by a learned potential and then loosely by DFT, which in a few left the potential's cell as it was.", "In our tests the cohesive energies of 22 transition metals missed by 0.4 eV per atom on average, and a compound carries its elements' errors in proportion.", "The states at the Fermi level are averaged over about 0.1 eV.", "A label such as Au1 counts that element's sites, in the structure's order.", "The formation energy is relative to fcc Ca, fcc Au, tetragonal In and fcc Al.", "Our list of phases has no other structure of this formula, so none was compared."], "values": {"formation_energy_eV_per_atom": -0.524, "energy_above_hull_meV_per_atom": 97, "cohesive_energy_eV_per_atom": 3.58, "band_gap_eV": 0.0, "states_at_fermi_level_per_eV_per_atom": 0.34, "unenhanced_sommerfeld_coefficient_mJ_per_K2_per_mol_of_atoms": 0.8, "density_g_per_cm3": 9.87, "volume_Å3_per_atom": 21.67, "magnetic_order": "none", "formation_energy_with_spin_orbit_eV_per_atom": -0.535, "band_gap_with_spin_orbit_eV": 0.0, "states_at_fermi_level_with_spin_orbit_per_eV_per_atom": 0.35, "dimensions_of_bonding": 3, "is_polar": false, "nearest_neighbours_Å": {"Au–Al": 2.55, "Au–In": 2.76, "Ca–Au": 3.06}, "neighbours": {"Ca": "8 Au at 3.06 to 3.37 Å, 1 Al at 3.43 Å, 2 In at 3.63 Å and 2 Ca at 3.69 Å", "Au1": "1 Al at 2.60 Å, 1 In at 2.76 Å, 2 Au at 2.94 Å and 4 Ca (2 at 3.06 and 2 at 3.37 Å)", "Au2": "2 Al at 2.55 Å, 2 In at 2.77 and 2.98 Å, 2 Au at 2.88 and 2.94 Å and 2 Ca at 3.11 and 3.14 Å", "In": "5 Au (1 at 2.76, 2 at 2.77 and 2 at 2.98 Å), 2 Ca at 3.63 Å and 2 Al at 3.63 Å", "Al": "5 Au (4 at 2.55 and 1 at 2.60 Å), 2 Al at 3.04 Å and 1 Ca at 3.43 Å"}, "lowest_mixture_of_other_formulas": [{"formula": "Ca2Au6Al3", "space_group": "R-3c", "share_of_atoms": 0.611, "formation_energy_eV_per_atom": -0.683, "structure_is_from": "OQMD"}, {"formula": "AuIn2", "space_group": "Fm-3m", "share_of_atoms": 0.147, "formation_energy_eV_per_atom": -0.312, "structure_is_from": "the Materials Project"}, {"formula": "Ca4Au10In3", "space_group": "Cmce", "share_of_atoms": 0.145, "formation_energy_eV_per_atom": -0.668, "structure_is_from": "the Materials Project"}, {"formula": "Ca2Au3In4", "space_group": "Pnma", "share_of_atoms": 0.096, "formation_energy_eV_per_atom": -0.626, "structure_is_from": "the Materials Project"}], "energy_above_that_mixture_meV_per_atom": 97}, "structure": {"cell": {"a": 6.398, "b": 14.171, "c": 6.042, "beta": 108.27}, "sites": [["Ca", "4e", 0, 0.2303, 0.25], ["Au", "4e", 0, 0.8045, 0.25], ["Au", "8f", 0.2131, 0.4252, 0.4244], ["In", "4e", 0, 0.6096, 0.25], ["Al", "4e", 0, 0.988, 0.25]], "relaxed_in": "r²SCAN", "before_relaxation": {"source": "a calculated one from the Alexandria database", "space_group": "C2/c", "cell": {"a": 6.521, "b": 14.329, "c": 6.064, "beta": 109.26}, "sites": [["Ca", "4e", 0, 0.2296, 0.25], ["Au", "4e", 0, 0.8037, 0.25], ["Au", "8f", 0.2153, 0.4243, 0.4228], ["In", "4e", 0, 0.6087, 0.25], ["Al", "4e", 0, 0.9865, 0.25]]}}, "notes_on_the_results": {"notes": ["No lower state came from starting with parallel spins."]}, "run_times": {"relaxation_and_ground_state": ["The learned potential PET-MAD, first guess at the structure, which DFT may not use (12 atoms): 19 s on 4 vCPUs (AMD EPYC).", "Our DFT code, r²SCAN single point, 2 runs (12 atoms): 31 s (135 k-points, light settings) and 36 s (40 k-points, spin-polarised) on 4 vCPUs (Intel Xeon).", "Our DFT code, r²SCAN single point, 3 runs (12 atoms): from 11 s (135 k-points, spin-polarised, light settings) to 20 s (336 k-points) on 16 vCPUs (Intel Xeon), summing to 50 s.", "Our DFT code, r²SCAN relaxation, 2 runs (12 atoms, 5 steps): 19 s (160 k-points) and 37 s (336 k-points) on 16 vCPUs (Intel Xeon).", "Our DFT code, r²SCAN single point with band energies (12 atoms, 192 k-points, bands at 296 k-points): 20 s on 16 vCPUs (Intel Xeon).", "Our DFT code, r²SCAN single point with density of states (12 atoms, 80 k-points, 640-point k-mesh for the density of states): 18 s on 16 vCPUs (Intel Xeon).", "Our DFT code, r²SCAN+SOC single point with density of states (12 atoms, 80 k-points, 640-point k-mesh for the density of states): 56 s on 16 vCPUs (Intel Xeon).", "Together these used 59 vCPU-minutes."]}}